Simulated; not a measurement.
{"material": "amorphous SiO₂/largely crystalline HfO₂ with an oxide layer of 75% Zr and 25% Nb", "family": "dipole layers between amorphous silica and largely crystalline hafnia", "design": {"dopant": "Nb", "codopant": "Zr", "share": 75}, "added_cations_1e14_per_cm2": {"Nb": 1.81, "Zr": 5.44}, "method": "Learned potentials made this structure. NEP89 quenched the two films, and PET-MAD relaxed them, and then, with every mass set to 25 u, melted the middle of the stack at 5000 K, held it at 3200 K for 4.5 ps, cooled it to 1400 K in 9 ps and then to 100 K, and relaxed it. r²SCAN at 500 eV (PAW, Γ point, dipole correction) then relaxed it for up to 12 steps, towards 0.12 eV/Å. Atoms tagged 0 stayed where the potentials put them, and those tagged 2 moved as one body. The undoped stacks' and crystalline oxides' values were calculated beforehand in the DFT code, with the same PAW files. A threshold shift is the vacuum step of a blank, which is the same stack with a layer of HfO₂, less this stack's.", "check_against_measurements": "This method missed its check: for six elements, differences between mean shifts were 0.32 V off, where 0.25 was allowed and predicting no change gives 0.44. That supports a large change's direction, and not its size. The other quantities are unchecked. No measured shift was compared for Nb. No measured shift was compared for Zr.", "limits": "There is no silicon channel, gate metal or fixed charge, and the layer was put at the interface by hand. The potentials have no explicit long-range electrostatics. PET-MAD's energies favour large dipoles more than r²SCAN's do, so it probably exaggerates differences between layers. The slab's free faces can set its gap. The melt's height is fixed by an assumed volume for each oxide, which the added thickness mostly repeats.", "note": "This is one small glass. Its step scatters from glass to glass by 0.6 to 1.2 V, depending on the layer, so only the mean of many is a prediction. A state's shares are as the DFT code divides it among the atoms, and another division would give other shares.", "zero_of_the_shifts": "The blank only adds HfO₂ to HfO₂, which should shift nothing, yet its vacuum step lies 0.26 ± 0.05 V from that of the stack with no layer, for an unknown cause. So the zero of these shifts is unsure by about that much, and those from the blank were mostly more negative than the measured ones. This layer's mean shift is negative from the blank and positive from the stack with no layer, so the calculation doesn't show which way it moves a threshold.", "threshold_shift_of_all_cells_V": {"mean": -0.087, "standard_error": 0.065, "cells": 128, "mean_from_the_stack_with_no_layer": 0.178}, "r2SCAN": {"vacuum_step_hafnia_less_silica_eV": -1.686, "slab_gap_eV": 3.295, "highest_filled_state_shares": {"O": 0.95, "Si": 0.02, "Hf": 0.0, "Zr": 0.02, "Nb": 0.01}, "lowest_empty_state_shares": {"O": 0.37, "Si": 0.01, "Hf": 0.06, "Zr": 0.01, "Nb": 0.56}, "threshold_shift_V": 0.391, "largest_force_left_eV_per_angstrom": 0.427, "dopants": {"Nb": {"effective_coordination_number": 4.47, "oxygen_bond_angstrom": 1.92, "share_of_its_oxygens_on_Si": 0.22, "share_of_its_oxygens_on_Hf": 0.56}, "Zr": {"effective_coordination_number": 5.13, "oxygen_bond_angstrom": 2.051, "share_of_its_oxygens_on_Si": 0.39, "share_of_its_oxygens_on_Hf": 0.68}}, "Si_O_Si_bridges": 40, "oxygens_on_one_Si": 16, "O_O_bonds": 0}, "structure_from_the_learned_potentials": {"cell_angstrom": [10.5, 10.5, 29.0], "elements": "O O Si O O O O Si O O O Si O O O Si O Si Si O O O O O O O Si O Si Si O O O Si O O Si O Si O Si O O O O Si O O Si O Si O O O O Si O O Si O O Si Si O O Si Si O Si Si O O O O Hf O O O O O O O O O Hf Hf O Hf Hf O O Hf O Hf O O O Hf O Hf Hf O O O O O O Hf Hf O O O Hf Hf O O Hf O Hf O O Hf O O O Hf O O O O Hf Hf O Hf O O O Hf O O O O Hf Hf O O Zr O O Zr O O O Zr O Nb O O O O Zr O Nb Zr O O O O Zr", "tags": "1000100110000110010010110010011010101111100110011111001110000100111100112212111222122212111221121121212122212211121212112222122111122211211121211111111111111111111111111", "positions_angstrom": [[8.721, 10.299, 8.886], [10.329, 9.98, 5.334], [3.38, 1.358, 6.037], [6.757, 5.049, 8.231], [10.392, 9.284, 14.072], [6.169, 8.656, 5.534], [4.841, 9.188, 7.716], [4.09, 10.016, 13.459], [1.587, 7.042, 9.98], [3.032, 5.545, 5.109], [8.821, 7.913, 5.41], [7.364, 7.682, 6.077], [7.902, 3.769, 6.262], [6.352, 9.633, 9.733], [4.503, 1.349, 10.19], [0.332, 0.782, 6.152], [10.494, 8.426, 7.442], [4.785, 1.97, 8.703], [10.331, 9.633, 8.531], [9.469, 2.91, 8.258], [9.741, 3.702, 10.85], [4.723, 3.605, 8.858], [0.556, 9.352, 9.941], [6.314, 1.358, 8.322], [10.488, 4.592, 6.554], [1.016, 7.548, 5.143], [9.772, 4.165, 9.326], [3.54, 8.05, 5.771], [9.413, 3.357, 6.697], [0.242, 7.83, 10.484], [3.192, 2.485, 16.309], [0.295, 0.471, 7.756], [10.26, 1.589, 12.355], [10.304, 8.426, 5.812], [4.226, 8.429, 13.856], [1.853, 0.997, 5.717], [10.407, 7.699, 13.695], [4.099, 5.902, 9.246], [5.564, 1.219, 11.431], [9.129, 6.877, 14.212], [1.045, 1.293, 18.954], [9.912, 2.078, 5.83], [6.963, 6.157, 5.774], [6.1, 4.79, 10.846], [0.808, 4.621, 9.012], [3.625, 4.202, 5.875], [1.872, 6.428, 7.274], [5.171, 10.422, 12.341], [7.978, 6.923, 9.035], [4.013, 8.31, 9.971], [5.459, 4.957, 9.358], [2.589, 10.441, 13.048], [3.558, 1.579, 7.644], [3.666, 2.724, 5.185], [3.354, 6.417, 11.713], [7.269, 0.404, 9.338], [7.095, 1.194, 10.792], [4.324, 0.111, 5.57], [2.386, 6.914, 5.791], [5.187, 4.408, 6.242], [7.48, 7.823, 7.677], [5.406, 8.506, 9.152], [4.714, 9.126, 6.115], [2.556, 3.998, 7.098], [0.107, 7.634, 12.07], [9.602, 3.077, 12.339], [3.215, 6.905, 10.191], [6.106, 9.63, 16.667], [6.7, 4.818, 6.62], [1.29, 4.928, 7.51], [6.406, 7.15, 9.633], [9.205, 7.714, 9.843], [6.379, 5.743, 23.827], [1.129, 8.497, 22.066], [2.678, 3.638, 18.194], [1.12, 5.77, 21.875], [7.963, 4.909, 17.956], [5.393, 2.473, 12.444], [6.44, 7.205, 19.91], [4.633, 8.499, 22.054], [4.631, 0.524, 21.87], [6.379, 0.493, 23.822], [8.127, 2.318, 18.241], [2.876, 5.745, 23.821], [9.882, 9.617, 22.364], [8.127, 1.78, 23.459], [3.075, 4.7, 20.025], [8.128, 7.029, 23.456], [8.14, 6.049, 19.742], [2.439, 1.912, 19.564], [2.003, 4.862, 16.474], [4.629, 1.782, 23.453], [4.628, 3.248, 22.064], [4.737, 6.142, 19.68], [6.364, 4.668, 20.157], [9.879, 8.182, 23.891], [0.952, 2.429, 17.699], [8.225, 0.792, 19.735], [6.377, 8.185, 23.878], [5.505, 5.141, 15.84], [4.628, 7.034, 23.448], [4.876, 5.002, 17.896], [6.376, 2.934, 23.888], [5.894, 2.834, 16.407], [1.125, 3.245, 22.063], [9.876, 5.74, 23.827], [8.135, 8.494, 22.066], [8.511, 6.123, 16.0], [9.874, 4.364, 22.356], [9.875, 2.932, 23.884], [2.768, 8.663, 16.477], [9.445, 4.44, 20.145], [6.645, 8.747, 18.396], [2.875, 4.365, 22.356], [9.953, 7.064, 19.926], [2.882, 8.184, 23.878], [2.937, 8.936, 18.607], [9.882, 0.492, 23.836], [1.347, 6.237, 19.917], [8.062, 3.126, 12.732], [2.876, 2.934, 23.884], [2.882, 9.617, 22.353], [8.134, 0.518, 21.878], [4.63, 5.769, 21.871], [8.222, 7.472, 18.112], [1.127, 1.781, 23.456], [2.883, 0.493, 23.82], [6.405, 1.921, 19.986], [6.309, 9.959, 20.001], [4.128, 0.166, 17.965], [6.42, 3.391, 18.556], [6.379, 4.366, 22.358], [8.125, 3.241, 22.064], [1.126, 7.031, 23.455], [10.133, 1.749, 19.644], [8.339, 10.02, 18.171], [8.126, 5.768, 21.875], [1.645, 6.92, 16.376], [7.276, 4.824, 14.954], [3.197, 9.935, 20.271], [1.124, 0.522, 21.875], [10.209, 7.27, 16.551], [6.385, 9.617, 22.353], [4.514, 0.988, 19.854], [1.342, 7.059, 14.318], [9.905, 4.429, 16.198], [9.736, 3.585, 18.316], [3.835, 6.468, 15.628], [9.614, 9.698, 20.266], [4.755, 8.4, 15.908], [4.693, 7.896, 18.135], [4.421, 0.236, 14.947], [1.36, 7.639, 18.347], [3.238, 6.141, 13.617], [2.282, 4.436, 13.928], [0.916, 3.774, 15.056], [10.331, 3.977, 13.498], [0.901, 1.906, 14.956], [8.851, 5.499, 9.082], [4.946, 5.026, 13.851], [0.782, 0.472, 13.589], [1.105, 10.243, 18.444], [4.609, 1.431, 16.508], [6.393, 4.113, 12.696], [3.083, 7.294, 20.015], [0.985, 4.785, 18.672], [6.42, 6.92, 16.131], [4.53, 2.562, 18.496], [9.914, 8.674, 18.579]]}, "structure_after_r2SCAN": {"cell_angstrom": [10.5, 10.5, 29.0], "elements": "O O Si O O O O Si O O O Si O O O Si O Si Si O O O O O O O Si O Si Si O O O Si O O Si O Si O Si O O O O Si O O Si O Si O O O O Si O O Si O O Si Si O O Si Si O Si Si O O O O Hf O O O O O O O O O Hf Hf O Hf Hf O O Hf O Hf O O O Hf O Hf Hf O O O O O O Hf Hf O O O Hf Hf O O Hf O Hf O O Hf O O O Hf O O O O Hf Hf O Hf O O O Hf O O O O Hf Hf O O Zr O O Zr O O O Zr O Nb O O O O Zr O Nb Zr O O O O Zr", "tags": "1000100110000110010010110010011010101111100110011111001110000100111100112212111222122212111221121121212122212211121212112222122111122211211121211111111111111111111111111", "positions_angstrom": [[8.727, 10.293, 8.825], [10.329, 9.98, 5.334], [3.38, 1.358, 6.037], [6.757, 5.049, 8.231], [10.526, 9.232, 13.906], [6.169, 8.656, 5.534], [4.841, 9.188, 7.716], [4.25, 10.416, 13.403], [1.685, 7.067, 9.925], [3.032, 5.545, 5.109], [8.821, 7.913, 5.41], [7.364, 7.682, 6.077], [7.902, 3.769, 6.262], [6.367, 9.711, 9.694], [4.543, 1.312, 10.093], [0.332, 0.782, 6.152], [10.494, 8.426, 7.442], [4.81, 1.976, 8.639], [10.331, 9.633, 8.531], [9.469, 2.91, 8.258], [9.687, 3.763, 10.878], [4.723, 3.605, 8.858], [0.596, 9.375, 9.928], [6.325, 1.378, 8.189], [10.488, 4.592, 6.554], [1.016, 7.548, 5.143], [9.758, 4.177, 9.329], [3.54, 8.05, 5.771], [9.413, 3.357, 6.697], [0.317, 7.823, 10.386], [3.098, 2.742, 16.238], [0.295, 0.471, 7.756], [10.288, 1.566, 12.204], [10.304, 8.426, 5.812], [4.431, 8.925, 13.968], [1.853, 0.997, 5.717], [10.422, 7.66, 13.532], [4.152, 5.907, 9.326], [5.653, 1.323, 11.288], [9.055, 6.936, 13.96], [0.944, 1.692, 18.644], [9.912, 2.078, 5.83], [6.963, 6.157, 5.774], [6.189, 4.854, 10.816], [0.799, 4.626, 9.017], [3.625, 4.202, 5.875], [1.872, 6.428, 7.274], [5.374, 10.568, 12.266], [7.998, 6.959, 9.035], [4.09, 8.308, 10.062], [5.486, 4.937, 9.362], [2.728, 10.712, 12.94], [3.558, 1.579, 7.644], [3.666, 2.724, 5.185], [3.306, 6.391, 11.818], [7.289, 0.449, 9.224], [7.164, 1.333, 10.616], [4.324, 0.111, 5.57], [2.386, 6.914, 5.791], [5.187, 4.408, 6.242], [7.48, 7.823, 7.677], [5.437, 8.543, 9.174], [4.714, 9.126, 6.115], [2.556, 3.998, 7.098], [0.168, 7.514, 11.944], [9.514, 2.988, 12.303], [3.282, 6.909, 10.279], [5.99, 9.723, 16.45], [6.7, 4.818, 6.62], [1.29, 4.928, 7.51], [6.469, 7.228, 9.668], [9.275, 7.75, 9.757], [6.276, 6.172, 23.675], [1.026, 8.926, 21.915], [2.681, 4.011, 18.018], [1.018, 6.198, 21.723], [7.901, 5.302, 17.841], [5.347, 2.595, 12.223], [6.312, 7.592, 19.803], [4.53, 8.928, 21.903], [4.528, 0.952, 21.718], [6.276, 0.922, 23.671], [8.045, 2.75, 18.148], [2.774, 6.173, 23.669], [9.779, 10.046, 22.212], [8.024, 2.208, 23.308], [2.91, 5.07, 19.905], [8.025, 7.457, 23.305], [8.039, 6.492, 19.601], [2.326, 2.304, 19.257], [1.953, 4.949, 16.059], [4.526, 2.21, 23.302], [4.525, 3.676, 21.912], [4.588, 6.529, 19.548], [6.263, 5.085, 20.014], [9.776, 8.61, 23.74], [0.812, 2.842, 17.392], [8.15, 1.236, 19.595], [6.274, 8.613, 23.727], [5.418, 5.175, 15.649], [4.526, 7.462, 23.296], [4.609, 5.283, 17.762], [6.274, 3.363, 23.736], [5.866, 3.2, 16.354], [1.022, 3.673, 21.912], [9.773, 6.168, 23.675], [8.032, 8.922, 21.915], [8.428, 6.177, 15.703], [9.771, 4.792, 22.205], [9.772, 3.361, 23.733], [2.716, 8.653, 16.329], [9.537, 4.954, 20.001], [6.516, 9.139, 18.289], [2.772, 4.794, 22.205], [9.823, 7.541, 19.863], [2.779, 8.612, 23.726], [2.802, 9.242, 18.406], [9.779, 0.92, 23.684], [1.156, 6.605, 19.742], [7.962, 2.923, 12.644], [2.773, 3.362, 23.732], [2.779, 10.045, 22.201], [8.031, 0.947, 21.727], [4.527, 6.197, 21.72], [8.117, 7.944, 18.081], [1.024, 2.209, 23.304], [2.78, 0.921, 23.669], [6.336, 2.317, 19.905], [6.156, 10.37, 19.875], [4.094, 0.439, 17.784], [6.327, 3.754, 18.488], [6.276, 4.794, 22.206], [8.022, 3.669, 21.912], [1.023, 7.459, 23.304], [10.076, 2.173, 19.409], [8.17, 10.47, 18.051], [8.023, 6.197, 21.723], [1.464, 6.982, 16.294], [7.178, 4.941, 14.61], [3.072, 10.291, 20.078], [1.021, 0.95, 21.723], [10.054, 7.288, 16.366], [6.282, 10.045, 22.201], [4.446, 1.286, 19.693], [1.249, 6.895, 14.228], [9.743, 4.523, 16.07], [9.665, 4.005, 18.166], [3.811, 6.47, 15.302], [9.539, 10.168, 20.116], [4.752, 8.324, 15.792], [4.592, 8.152, 18.073], [4.515, 0.964, 14.695], [1.132, 8.057, 18.194], [2.955, 5.623, 13.581], [2.044, 3.899, 13.675], [0.773, 3.562, 15.071], [10.094, 3.828, 13.596], [0.742, 1.683, 14.964], [8.85, 5.519, 9.074], [4.744, 4.672, 13.811], [0.844, 0.465, 13.418], [0.999, 10.638, 18.173], [4.575, 1.748, 16.381], [6.433, 4.137, 12.659], [2.892, 7.651, 19.838], [0.975, 5.352, 18.211], [6.393, 6.924, 16.001], [4.491, 2.864, 18.384], [9.782, 9.114, 18.483]]}, "run_times": ["melt and quench of 2 cells with the learned potential PET-MAD, 64 runs (169 atoms): 2,537 to 5,374 s each on 4 vCPUs (AMD EPYC, Intel Xeon).", "r²SCAN relaxation, 128 runs (169 atoms): 93 to 1,081 s each on 16 vCPUs (AMD EPYC, Intel Xeon).", "HSE06 single point, 4 runs (169 atoms): 486 to 819 s each on 16 vCPUs (AMD EPYC, Intel Xeon)."]}